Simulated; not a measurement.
{"formula": "C14H10ClNO2", "space_group": "Cc", "property": "electric field gradients and quadrupole couplings", "method": {"name": "r²SCAN+rVV10", "program": "dft", "known_error": "In our tests on 74 crystals, 83 quadrupole couplings of various elements lay typically 10% from the measured ones, and within 25% four times in five, though small ones can be far off."}, "notes": ["The gradients are for atoms at rest. Vzz is the tensor's principal value of largest size. A coupling is the size of eQVzz/h, for the isotope's tabulated quadrupole moment Q (Stone, IAEA, INDC(NDS)-0833, 2021). A site's number counts its element's sites in the structure's order.", "Our tests had no ²H, and no ¹⁴N in a molecule. Where water or a CH₃, NH₃ or NH₄ group turns, a measured coupling is an average, and can be far smaller.", "The remaining notes are on the crystal's structure and ground state.", "In a crystal of molecules, the gap in r²SCAN+rVV10 was typically 35 to 45% narrower than by G₀W₀ in our tests."], "caution": "Some of these results are doubtful; see the notes after them.", "structure": {"cell": {"a": 9.196, "b": 22.245, "c": 6.911, "beta": 124.13}, "sites": [["C", "4a", 0, 0.0019, 0], ["C", "4a", 0.0026, 0.0641, 0.9892], ["C", "4a", 0.1443, 0.2727, 0.0394], ["C", "4a", 0.151, 0.324, 0.7398], ["C", "4a", 0.172, 0.0212, 0.5693], ["C", "4a", 0.1786, 0.084, 0.0475], ["C", "4a", 0.2011, 0.4961, 0.3734], ["C", "4a", 0.2033, 0.4334, 0.3626], ["C", "4a", 0.2238, 0.2822, 0.9204], ["C", "4a", 0.3505, 0.4705, 0.9433], ["C", "4a", 0.3547, 0.4023, 0.4217], ["C", "4a", 0.4205, 0.1523, 0.2981], ["C", "4a", 0.4963, 0.1949, 0.4795], ["C", "4a", 0.502, 0.1435, 0.1794], ["H", "4a", 0.0807, 0.4815, 0.8252], ["H", "4a", 0.0836, 0.4089, 0.3055], ["H", "4a", 0.1729, 0.1025, 0.8967], ["H", "4a", 0.1947, 0.24, 0.1783], ["H", "4a", 0.2109, 0.3318, 0.6446], ["H", "4a", 0.2496, 0.1163, 0.3692], ["H", "4a", 0.3412, 0.2573, 0.9701], ["H", "4a", 0.3504, 0.4219, 0.9508], ["H", "4a", 0.3553, 0.3536, 0.4111], ["H", "4a", 0.4486, 0.1108, 0.0391], ["O", "4a", 0.2239, 0.0728, 0.6009], ["O", "4a", 0.2748, 0.0255, 0.0942], ["N", "4a", 0.2672, 0.1233, 0.2383], ["Cl", "4a", 0.399, 0.2085, 0.6307]], "relaxed_in": "r²SCAN+rVV10", "starting_structure": "a measured one from the Crystallography Open Database"}, "values": {"sites": {"C1": {"Vzz_1e21_V_per_m2": 2.07, "asymmetry": 0.68}, "C2": {"Vzz_1e21_V_per_m2": 2.69, "asymmetry": 0.62}, "C3": {"Vzz_1e21_V_per_m2": 2.77, "asymmetry": 0.29}, "C4": {"Vzz_1e21_V_per_m2": 2.99, "asymmetry": 0.12}, "C5": {"Vzz_1e21_V_per_m2": -3.55, "asymmetry": 0.91}, "C6": {"Vzz_1e21_V_per_m2": 4.23, "asymmetry": 0.72}, "C7": {"Vzz_1e21_V_per_m2": 3.3, "asymmetry": 0.13}, "C8": {"Vzz_1e21_V_per_m2": 3.49, "asymmetry": 0.05}, "C9": {"Vzz_1e21_V_per_m2": 2.49, "asymmetry": 0.11}, "C10": {"Vzz_1e21_V_per_m2": 3.3, "asymmetry": 0.13}, "C11": {"Vzz_1e21_V_per_m2": 2.81, "asymmetry": 0.1}, "C12": {"Vzz_1e21_V_per_m2": -2.38, "asymmetry": 0.42}, "C13": {"Vzz_1e21_V_per_m2": 3.53, "asymmetry": 0.71}, "C14": {"Vzz_1e21_V_per_m2": 1.96, "asymmetry": 0.46}, "H1": {"Vzz_1e21_V_per_m2": 2.83, "asymmetry": 0.06, "isotope": "2H", "quadrupole_coupling_size_MHz": 0.196, "highest_NQR_line_MHz": 0.149}, "H2": {"Vzz_1e21_V_per_m2": 2.81, "asymmetry": 0.04, "isotope": "2H", "quadrupole_coupling_size_MHz": 0.194, "highest_NQR_line_MHz": 0.148}, "H3": {"Vzz_1e21_V_per_m2": 2.53, "asymmetry": 0.03, "isotope": "2H", "quadrupole_coupling_size_MHz": 0.175, "highest_NQR_line_MHz": 0.132}, "H4": {"Vzz_1e21_V_per_m2": 2.91, "asymmetry": 0.07, "isotope": "2H", "quadrupole_coupling_size_MHz": 0.201, "highest_NQR_line_MHz": 0.154}, "H5": {"Vzz_1e21_V_per_m2": 2.9, "asymmetry": 0.06, "isotope": "2H", "quadrupole_coupling_size_MHz": 0.201, "highest_NQR_line_MHz": 0.153}, "H6": {"Vzz_1e21_V_per_m2": 3.27, "asymmetry": 0.23, "isotope": "2H", "quadrupole_coupling_size_MHz": 0.226, "highest_NQR_line_MHz": 0.182}, "H7": {"Vzz_1e21_V_per_m2": 2.88, "asymmetry": 0.07, "isotope": "2H", "quadrupole_coupling_size_MHz": 0.199, "highest_NQR_line_MHz": 0.153}, "H8": {"Vzz_1e21_V_per_m2": 2.85, "asymmetry": 0.04, "isotope": "2H", "quadrupole_coupling_size_MHz": 0.197, "highest_NQR_line_MHz": 0.15}, "H9": {"Vzz_1e21_V_per_m2": 2.85, "asymmetry": 0.06, "isotope": "2H", "quadrupole_coupling_size_MHz": 0.197, "highest_NQR_line_MHz": 0.151}, "H10": {"Vzz_1e21_V_per_m2": 2.83, "asymmetry": 0.1, "isotope": "2H", "quadrupole_coupling_size_MHz": 0.195, "highest_NQR_line_MHz": 0.152}, "O1": {"Vzz_1e21_V_per_m2": -14.2, "asymmetry": 0.14, "isotope": "17O", "quadrupole_coupling_size_MHz": 8.8, "highest_NQR_line_MHz": 2.63}, "O2": {"Vzz_1e21_V_per_m2": 13.8, "asymmetry": 0.48, "isotope": "17O", "quadrupole_coupling_size_MHz": 8.57, "highest_NQR_line_MHz": 2.47}, "N": {"Vzz_1e21_V_per_m2": -9.88, "asymmetry": 0.3, "isotope": "14N", "quadrupole_coupling_size_MHz": 4.88, "highest_NQR_line_MHz": 4.03}, "Cl": {"Vzz_1e21_V_per_m2": 34.8, "asymmetry": 0.12, "Vzz_axis": "towards a neighbouring C", "isotope": "35Cl", "quadrupole_coupling_size_MHz": 68.7, "highest_NQR_line_MHz": 34.4}}}, "ground_state": {"method": "r²SCAN+rVV10", "program": "dft", "energy_above_hull_meV_per_atom": 254, "magnetic_order": "none"}, "notes_on_the_results": {"notes": ["Among the atoms of Cl, Vzz lies along 2 different directions.", "By Löwdin's projections, Cl's p orbital along the axis of Vzz holds 1.28 electrons, and the two across it 1.93 each on average. These counts move charge from anions to cations, so they compare only between sites with like neighbours, and to about 0.03 electron. In our tests such counts followed large changes of a gradient, but not always those of about 10%.", "Where the asymmetry is near 1, Vzz's sign and axis say little.", "The remaining notes are on the crystal's structure and ground state.", "Its volume ends 6% smaller than in the measured structure from which it began. The calculation leaves out thermal and zero-point expansion."]}, "run_times": {"this_property": ["r²SCAN+rVV10 single point with electric field gradients (56 atoms, 80 k-points): 31 s on 16 vCPUs (AMD EPYC).", "r²SCAN+rVV10 single point (56 atoms, 80 k-points): 1.7 min on 16 vCPUs (Intel Xeon).", "Together these used 36 vCPU-minutes."]}}